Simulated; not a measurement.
{"formula": "Ca3P", "space_group": "Pnma", "property": "orbital make-up of the electronic states", "method": {"name": "r²SCAN+rVV10, with Löwdin's projections of the states", "program": "our DFT code", "known_error": "In our tests on 61 crystals, our DFT code and VASP agreed within 0.05 eV on a centre and 1 point on a share nine times in ten, but another choice of orbitals often changes a share by 10 to 60% of itself, and typically moves a centre by 0.1 eV, or by 0.3 for an early metal's d and 0.7 for a metal's p."}, "notes": ["Our DFT code projects the states on free atoms' orbitals, made orthogonal by Löwdin's method, and our own script averages over energy, so counts and shares are approximate.", "A shell's centre is the mean energy of the middle 80% of its filled states, over all its element's atoms, and its marks are the means around their 10% and 90% points. Its count includes its share of the bonds, so a formally empty shell has one too.", "Energies are from the Fermi level, and states are counted down to −17 eV. A shell may have gaps between its marks, so its centre is a mean and needn't be a level. Weight in a distant band can pull a mark far out, and the centre too.", "Densities of states are of both spins, and are converged to about 5%, except beside narrow peaks and in dips. Those at the Fermi level are averaged over about 0.1 eV, so beside a steep edge they take in its tail.", "The rest of the states lies in shells that aren't named, such as most elements' outer s, or in no orbital, as between the atoms. Most metals' empty p shells aren't projected on, so their neighbours' counts and shares take in part of that weight.", "The empty d shell of Ca is projected on for the shares, and not for the counts.", "The d shell of Ca is wide enough to take in part of the neighbours' states, so its weight at the Fermi level can be too high."], "caution": "The crystal's structure or ground state is in some doubt; see the notes after the results.", "structure": {"cell": {"a": 7.459, "b": 9.928, "c": 6.593}, "sites": [["Ca", "4c", 0.0461, 0.25, 0.1609], ["Ca", "8d", 0.1706, 0.0693, 0.6734], ["P", "4c", 0.3785, 0.25, 0.9338]], "relaxed_in": "r²SCAN+rVV10", "starting_structure": "a calculated one from the Alexandria database"}, "values": {"filled_shells": {"P 3p": {"electrons_per_atom": 4.9, "centre_eV": -2.83, "lower_mark_eV": -3.6, "upper_mark_eV": -1.6}}, "states_at_the_fermi_level_per_eV_per_atom": 0.27, "mean_states_per_eV_per_atom_in_ranges_from_the_fermi_level": {"−1.5 to 0 eV": 0.48, "−0.3 to 0 eV": 0.27, "0 to 0.3 eV": 0.37, "0 to 1.5 eV": 0.77}, "shares_at_the_fermi_level_percent": {"Ca 3d": 69, "P 3p": 6, "the rest": 25}, "states_at_the_fermi_level_per_eV_per_atom_of_its_element": {"Ca 3d": 0.25, "P 3p": 0.065}}, "ground_state": {"method": "r²SCAN+rVV10", "program": "our DFT code", "energy_above_hull_meV_per_atom": 93, "magnetic_order": "ferromagnetic", "kind_of_order_is_decided_in_this_method": false}, "notes_on_the_results": {"notes": ["Within 1.5 eV of the Fermi level the density of states, per eV and atom and averaged over about 0.1 eV, is highest (1.13) at the upper end of that range. Within 1.5 eV of the Fermi level it is lowest (0.12) at the lower end of that range.", "The remaining notes are on the crystal's structure and ground state.", "DFT often gives a metal weak moments that the real one lacks, so this one's may not be real."]}, "run_times": {"this_property": ["Our DFT code, r²SCAN+rVV10 single point with density of states, 2 runs (16 atoms, 120 k-points, 630-point k-mesh for the density of states, spin-polarised): 3.1 to 3.4 min each on 16 vCPUs (Intel Xeon).", "Of these, the runs added for the analysis of the shells (methods run: r²SCAN+rVV10) used 50 vCPU-minutes.", "Of these, the runs added for the analysis of the Fermi level (methods run: r²SCAN+rVV10) used 55 vCPU-minutes.", "A calculation may also rest on runs that weren't added for it."]}}